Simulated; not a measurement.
{"material": "amorphous SiO₂/largely crystalline HfO₂ with an oxide layer of 50% Ba and 50% Th", "family": "dipole layers between amorphous silica and largely crystalline hafnia", "design": {"dopant": "Ba", "codopant": "Th", "share": 50}, "added_cations_1e14_per_cm2": {"Ba": 3.63, "Th": 3.63}, "method": "Learned potentials made this structure. NEP89 quenched the two films, and PET-MAD relaxed them, and then, with every mass set to 25 u, melted the middle of the stack at 5000 K, held it at 3200 K for 4.5 ps, cooled it to 1400 K in 9 ps and then to 100 K, and relaxed it. r²SCAN at 500 eV (PAW, Γ point, dipole correction) then relaxed it for up to 12 steps, towards 0.12 eV/Å. Atoms tagged 0 stayed where the potentials put them, and those tagged 2 moved as one body. The undoped stacks' and crystalline oxides' values were calculated beforehand in the DFT code, with the same PAW files. A threshold shift is the vacuum step of a blank, which is the same stack with a layer of HfO₂, less this stack's.", "check_against_measurements": "This method missed its check: for six elements, differences between mean shifts were 0.32 V off, where 0.25 was allowed and predicting no change gives 0.44. That supports a large change's direction, and not its size. The other quantities are unchecked. No measured shift was compared for Ba. No measured shift was compared for Th.", "limits": "There is no silicon channel, gate metal or fixed charge, and the layer was put at the interface by hand. The potentials have no explicit long-range electrostatics. PET-MAD's energies favour large dipoles more than r²SCAN's do, so it probably exaggerates differences between layers. The slab's free faces can set its gap. The melt's height is fixed by an assumed volume for each oxide, which the added thickness mostly repeats.", "note": "This is one small glass. Its step scatters from glass to glass by 0.6 to 1.2 V, depending on the layer, so only the mean of many is a prediction. A state's shares are as the DFT code divides it among the atoms, and another division would give other shares.", "zero_of_the_shifts": "The blank only adds HfO₂ to HfO₂, which should shift nothing, yet its vacuum step lies 0.26 ± 0.05 V from that of the stack with no layer, for an unknown cause. So the zero of these shifts is unsure by about that much, and those from the blank were mostly more negative than the measured ones.", "threshold_shift_of_all_cells_V": {"mean": -1.018, "standard_error": 0.074, "cells": 128, "mean_from_the_stack_with_no_layer": -0.753}, "r2SCAN": {"vacuum_step_hafnia_less_silica_eV": 0.733, "slab_gap_eV": 3.318, "highest_filled_state_shares": {"O": 0.94, "Si": 0.0, "Hf": 0.02, "Th": 0.03, "Ba": 0.0}, "lowest_empty_state_shares": {"O": 0.65, "Si": 0.32, "Hf": 0.0, "Th": 0.0, "Ba": 0.03}, "threshold_shift_V": -2.573, "largest_force_left_eV_per_angstrom": 0.104, "dopants": {"Ba": {"effective_coordination_number": 5.39, "oxygen_bond_angstrom": 2.697, "share_of_its_oxygens_on_Si": 0.73, "share_of_its_oxygens_on_Hf": 0.32}, "Th": {"effective_coordination_number": 6.69, "oxygen_bond_angstrom": 2.373, "share_of_its_oxygens_on_Si": 0.15, "share_of_its_oxygens_on_Hf": 0.75}}, "Si_O_Si_bridges": 42, "oxygens_on_one_Si": 12, "O_O_bonds": 0}, "structure_from_the_learned_potentials": {"cell_angstrom": [10.5, 10.5, 30.0], "elements": "O Si O Si O O Si Si O Si O Si O O O O Si O O O O Si Si O O O Si O O O O O Si O O O O Si O O O O Si O O Si Si Si O O O Si O O Si O O O O O O Si Si O O O O O Si Si Si Si O Hf O O Hf O O O Hf Hf O O O Hf O Hf O Hf O O Hf O O O O Hf O O O O O Hf Hf O O Hf Hf O O Hf Hf O Hf O O Hf O O O O O O O O Hf O Hf O Hf O O O O O O Hf O O O Hf Hf Hf Th O Th O Th Ba Ba Th O O O O O O O O O O Ba Ba", "tags": "00111000011111000101011110011001010101110110101111110011011000000000001111222222211212111121222212111111212122222222212111122221112212121111211111111111111111111111", "positions_angstrom": [[10.264, 2.8, 5.625], [2.263, 7.018, 7.169], [3.552, 9.246, 9.948], [8.413, 10.002, 15.842], [8.832, 0.506, 9.739], [3.798, 2.827, 8.414], [10.419, 5.594, 7.665], [8.931, 3.667, 6.134], [3.517, 6.931, 6.166], [5.423, 7.98, 11.908], [0.617, 0.127, 11.173], [7.978, 1.74, 10.434], [3.708, 5.022, 13.176], [4.905, 8.551, 13.328], [2.628, 7.058, 8.75], [5.298, 7.05, 7.99], [6.586, 6.3, 8.582], [4.437, 3.466, 10.987], [7.691, 7.498, 8.647], [8.86, 6.325, 10.771], [1.378, 5.684, 6.986], [7.323, 3.119, 13.037], [4.975, 10.004, 9.887], [7.697, 4.525, 12.268], [9.125, 2.874, 10.187], [4.754, 1.205, 6.473], [3.985, 2.627, 6.81], [5.929, 9.275, 10.97], [4.45, 1.016, 10.275], [5.816, 10.239, 8.443], [1.142, 0.468, 6.255], [8.443, 1.092, 16.228], [9.658, 3.0, 8.695], [3.722, 7.157, 16.761], [2.437, 2.69, 6.261], [3.247, 2.409, 13.163], [10.167, 6.987, 8.441], [7.402, 5.823, 11.355], [6.571, 2.283, 9.661], [9.965, 9.542, 15.829], [7.506, 3.908, 5.347], [1.8, 7.626, 11.24], [10.326, 10.105, 9.918], [3.308, 9.922, 7.565], [7.661, 1.856, 12.024], [5.055, 7.336, 6.403], [4.941, 2.489, 9.781], [9.062, 7.391, 9.529], [6.494, 5.563, 10.03], [4.36, 4.628, 16.22], [9.588, 8.708, 10.208], [4.268, 3.631, 12.699], [1.452, 8.335, 6.661], [1.031, 9.946, 8.662], [3.005, 7.714, 10.225], [1.738, 4.02, 14.752], [5.306, 8.948, 6.179], [0.783, 3.015, 12.586], [6.716, 7.018, 12.188], [5.923, 6.235, 5.537], [10.247, 4.506, 8.847], [1.723, 9.815, 7.24], [6.281, 4.722, 6.109], [6.855, 5.044, 7.598], [4.933, 3.802, 6.181], [8.547, 2.899, 7.516], [9.44, 5.187, 6.444], [0.447, 2.175, 8.11], [0.943, 2.064, 6.54], [4.836, 10.209, 7.138], [1.695, 2.67, 13.864], [8.527, 2.716, 16.02], [10.354, 2.019, 18.981], [2.669, 5.631, 15.436], [0.636, 6.322, 24.589], [0.631, 8.763, 24.651], [9.386, 2.375, 24.228], [2.382, 6.371, 22.63], [4.132, 6.32, 24.588], [2.383, 1.123, 22.646], [2.382, 7.617, 24.22], [4.011, 3.747, 19.621], [1.917, 9.409, 16.796], [9.382, 9.096, 22.838], [7.552, 9.108, 16.897], [5.885, 2.375, 24.228], [4.129, 10.392, 20.972], [5.845, 1.088, 20.458], [2.796, 5.29, 18.924], [2.464, 6.537, 20.435], [5.88, 6.375, 22.63], [1.455, 1.307, 14.712], [0.635, 4.958, 23.112], [2.383, 3.841, 22.831], [7.634, 8.763, 24.653], [0.634, 3.52, 24.647], [7.542, 7.639, 20.621], [9.383, 7.619, 24.221], [7.614, 10.314, 20.928], [6.357, 6.878, 15.604], [7.484, 5.068, 20.903], [5.514, 2.528, 18.851], [4.197, 5.184, 21.041], [9.139, 6.246, 20.396], [4.133, 10.21, 23.129], [9.287, 10.101, 18.82], [9.386, 6.371, 22.634], [5.956, 8.737, 15.115], [7.634, 10.211, 23.131], [5.885, 3.846, 22.833], [7.634, 1.078, 24.606], [2.384, 2.373, 24.229], [0.633, 10.21, 23.129], [9.387, 3.841, 22.829], [7.637, 4.957, 23.11], [0.637, 1.076, 24.605], [4.131, 8.762, 24.649], [9.4, 0.886, 20.334], [4.134, 1.076, 24.604], [5.969, 7.575, 18.535], [5.744, 5.076, 18.926], [2.133, 3.02, 19.966], [4.272, 2.363, 21.014], [5.884, 9.1, 22.841], [7.637, 3.52, 24.643], [5.884, 1.127, 22.646], [5.882, 7.618, 24.22], [2.65, 0.455, 18.708], [7.575, 9.009, 19.031], [1.148, 5.812, 16.806], [4.133, 4.957, 23.112], [2.382, 9.096, 22.838], [7.726, 2.235, 20.237], [9.384, 1.122, 22.648], [5.721, 3.135, 13.316], [7.632, 6.323, 24.584], [0.693, 0.174, 21.022], [2.496, 1.134, 20.576], [0.577, 5.596, 20.779], [2.204, 2.658, 17.256], [4.133, 3.518, 24.645], [7.353, 3.743, 19.04], [5.35, 6.118, 17.071], [5.819, 6.586, 20.451], [0.785, 4.063, 18.342], [7.418, 3.386, 17.01], [0.845, 0.96, 16.991], [1.781, 7.907, 19.146], [3.853, 9.08, 18.305], [0.753, 5.642, 12.505], [1.87, 2.101, 10.576], [0.432, 7.879, 17.29], [9.095, 4.773, 18.948], [10.027, 3.079, 16.422], [9.3, 7.449, 18.802], [1.746, 7.041, 14.418], [4.365, 7.138, 10.993], [5.917, 10.244, 18.937], [4.137, 7.686, 20.388], [7.521, 9.804, 14.498], [8.089, 3.015, 14.445], [4.775, 9.834, 16.205], [2.013, 9.344, 13.476], [4.801, 2.082, 16.274]]}, "structure_after_r2SCAN": {"cell_angstrom": [10.5, 10.5, 30.0], "elements": "O Si O Si O O Si Si O Si O Si O O O O Si O O O O Si Si O O O Si O O O O O Si O O O O Si O O O O Si O O Si Si Si O O O Si O O Si O O O O O O Si Si O O O O O Si Si Si Si O Hf O O Hf O O O Hf Hf O O O Hf O Hf O Hf O O Hf O O O O Hf O O O O O Hf Hf O O Hf Hf O O Hf Hf O Hf O O Hf O O O O O O O O Hf O Hf O Hf O O O O O O Hf O O O Hf Hf Hf Th O Th O Th Ba Ba Th O O O O O O O O O O Ba Ba", "tags": "00111000011111000101011110011001010101110110101111110011011000000000001111222222211212111121222212111111212122222222212111122221112212121111211111111111111111111111", "positions_angstrom": [[10.264, 2.8, 5.625], [2.263, 7.018, 7.169], [3.552, 9.276, 9.966], [8.353, 9.903, 15.434], [8.807, 0.499, 9.579], [3.798, 2.827, 8.414], [10.419, 5.594, 7.665], [8.931, 3.667, 6.134], [3.517, 6.931, 6.166], [5.416, 7.913, 11.808], [0.528, 0.151, 11.143], [7.926, 1.708, 10.285], [3.646, 5.06, 13.006], [4.797, 8.477, 13.168], [2.628, 7.058, 8.75], [5.298, 7.05, 7.99], [6.586, 6.3, 8.582], [4.487, 3.511, 10.885], [7.691, 7.498, 8.647], [8.854, 6.316, 10.74], [1.378, 5.684, 6.986], [7.262, 3.046, 12.856], [5.001, 9.996, 9.894], [7.698, 4.448, 12.129], [9.085, 2.847, 10.159], [4.754, 1.205, 6.473], [3.985, 2.627, 6.81], [5.973, 9.202, 10.897], [4.55, 1.023, 10.291], [5.816, 10.239, 8.443], [1.142, 0.468, 6.255], [8.37, 0.953, 15.939], [9.658, 3.0, 8.695], [3.782, 6.978, 16.36], [2.437, 2.69, 6.261], [3.243, 2.425, 12.978], [10.167, 6.987, 8.441], [7.404, 5.787, 11.313], [6.577, 2.3, 9.457], [9.896, 9.446, 15.331], [7.506, 3.908, 5.347], [1.8, 7.637, 11.206], [10.28, 10.114, 9.883], [3.308, 9.922, 7.565], [7.485, 1.773, 11.833], [5.055, 7.336, 6.403], [4.973, 2.499, 9.725], [9.057, 7.394, 9.525], [6.494, 5.537, 9.996], [4.302, 4.441, 15.836], [9.56, 8.718, 10.185], [4.248, 3.675, 12.577], [1.452, 8.335, 6.661], [1.031, 9.946, 8.662], [3.01, 7.725, 10.21], [1.614, 3.978, 14.48], [5.306, 8.948, 6.179], [0.784, 2.95, 12.308], [6.707, 6.97, 12.144], [5.923, 6.235, 5.537], [10.247, 4.506, 8.847], [1.723, 9.815, 7.24], [6.281, 4.722, 6.109], [6.855, 5.044, 7.598], [4.933, 3.802, 6.181], [8.547, 2.899, 7.516], [9.44, 5.187, 6.444], [0.447, 2.175, 8.11], [0.943, 2.064, 6.54], [4.836, 10.209, 7.138], [1.659, 2.633, 13.619], [8.488, 2.57, 15.734], [10.298, 1.765, 18.595], [2.587, 5.537, 15.257], [0.523, 6.021, 24.122], [0.518, 8.463, 24.184], [9.273, 2.075, 23.761], [2.269, 6.07, 22.163], [4.019, 6.02, 24.12], [2.27, 0.823, 22.179], [2.269, 7.316, 23.752], [3.866, 3.483, 19.126], [1.812, 9.222, 16.375], [9.269, 8.795, 22.37], [7.531, 8.946, 16.476], [5.772, 2.075, 23.761], [4.0, 10.118, 20.49], [5.742, 0.825, 19.998], [2.7, 5.079, 18.483], [2.357, 6.311, 19.991], [5.767, 6.074, 22.163], [1.463, 1.243, 14.422], [0.522, 4.658, 22.645], [2.27, 3.541, 22.364], [7.521, 8.463, 24.186], [0.52, 3.22, 24.18], [7.427, 7.366, 20.24], [9.27, 7.319, 23.754], [7.532, 10.015, 20.456], [6.418, 6.691, 15.217], [7.354, 4.787, 20.465], [5.436, 2.274, 18.408], [4.081, 4.903, 20.577], [9.004, 5.993, 19.97], [4.02, 9.91, 22.662], [9.253, 9.808, 18.378], [9.273, 6.071, 22.167], [5.941, 8.589, 14.906], [7.521, 9.911, 22.664], [5.772, 3.546, 22.366], [7.522, 0.778, 24.138], [2.271, 2.073, 23.762], [0.52, 9.91, 22.662], [9.274, 3.541, 22.362], [7.524, 4.657, 22.643], [0.524, 0.776, 24.138], [4.018, 8.461, 24.182], [9.318, 0.602, 19.891], [4.021, 0.775, 24.137], [5.941, 7.327, 18.105], [5.63, 4.821, 18.494], [1.999, 2.824, 19.647], [4.164, 2.092, 20.522], [5.771, 8.799, 22.374], [7.524, 3.22, 24.176], [5.771, 0.827, 22.179], [5.77, 7.317, 23.752], [2.592, 0.287, 18.253], [7.502, 8.738, 18.649], [1.017, 5.677, 16.562], [4.02, 4.657, 22.645], [2.269, 8.796, 22.371], [7.631, 1.943, 19.809], [9.271, 0.822, 22.181], [5.687, 3.162, 13.213], [7.518, 6.023, 24.116], [0.598, -0.127, 20.563], [2.378, 0.912, 20.138], [0.466, 5.359, 20.288], [2.2, 2.559, 16.97], [4.02, 3.218, 24.178], [7.227, 3.493, 18.68], [5.395, 5.875, 16.64], [5.705, 6.309, 20.021], [0.661, 3.898, 18.036], [7.335, 3.263, 16.632], [0.839, 0.812, 16.644], [1.669, 7.69, 18.709], [3.765, 8.863, 17.949], [0.697, 5.579, 12.359], [1.962, 1.944, 10.473], [0.248, 7.746, 16.885], [8.968, 4.519, 18.552], [9.992, 2.927, 16.11], [9.126, 7.192, 18.372], [1.575, 6.939, 14.291], [4.392, 7.089, 10.845], [5.83, 9.974, 18.508], [4.048, 7.424, 19.93], [7.395, 9.741, 14.13], [8.142, 2.867, 14.159], [4.69, 9.688, 15.893], [1.996, 9.236, 13.469], [4.708, 1.885, 15.894]]}, "run_times": ["melt and quench of 2 cells with the learned potential PET-MAD, 64 runs (164 atoms): 2,105 to 6,146 s each on 4 vCPUs (AMD EPYC, Intel Xeon).", "r²SCAN relaxation, 128 runs (164 atoms): 163 to 2,644 s each on 16 vCPUs (AMD EPYC, Intel Xeon).", "HSE06 single point, 4 runs (164 atoms): 470 to 730 s each on 16 vCPUs (AMD EPYC, Intel Xeon)."]}